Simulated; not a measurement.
{"formula": "Ta2FeCoIr2Zn2", "space_group": "P-4m2", "property": "magnetic ground state among collinear orders", "method": {"name": "r²SCAN", "program": "dft", "known_error": "On metals of V to Ni other than oxides and halides in our tests, it told rightly whether a magnet has a net moment or is an antiferromagnet in 82 of 96, made strong magnets' net moments 14% too large on average, and gave moments to 13 of 22 that have no magnetic order. Its competing phases and elements may have used any of our builds. Put on one zero, their energies agreed within 0.13 meV per atom in nine of ten, but about one magnetic run in fifty ended in another state."}, "notes": ["The moments are spins alone, and a site's is that within a sphere whose radius is about 0.4 of its atom's shortest bond.", "A label such as Ir1 counts that element's sites, in the structure's order.", "The values with spin–orbit coupling rest on a further run, with no atom moved and the spins started along c. All the others leave it out.", "r²SCAN puts the magnetic metals Cr, Fe and Co too low in energy beside many of their compounds, so one that has been made can seem unstable, most of all where that element is among its competing phases.", "Plain r²SCAN's moments in the antiferromagnetic metals that we tested were about right where the measured ones are large, but 1 to 2 μB too high where those are about 2 μB or less. Plain r²SCAN also gives moments, small or large, to many metals that have no magnetic order."], "caution": "Some of these results are doubtful; see the notes after them.", "structure": {"cell": {"a": 4.31, "c": 6.087}, "sites": [["Ta", "2g", 0, 0.5, 0.2486], ["Fe", "1a", 0, 0, 0], ["Co", "1c", 0.5, 0.5, 0.5], ["Ir", "1b", 0.5, 0.5, 0], ["Ir", "1d", 0, 0, 0.5], ["Zn", "2g", 0, 0.5, 0.7487]], "relaxed_in": "r²SCAN", "starting_structure": "a calculated one from the Open Quantum Materials Database"}, "values": {"magnetic_order": "antiferromagnetic", "kind_of_order_is_decided_in_this_method": true, "net_moment_μB_per_formula_unit": 0.0, "site_moments_μB": {"Fe": [2.18, -2.18], "Co": [1.48, -1.48], "Ir1": [0.13, -0.13], "Ir2": [0.14, -0.14]}, "with_spin_orbit": {"sizes_of_spin_moments_μB": {"Fe": 2.09, "Co": 1.47}}, "without_it_on_the_same_k_points": {"sizes_of_spin_moments_μB": {"Fe": 2.07, "Co": 1.46}}, "list_of_orders": [{"order": "the ground state's order (spins opposed in all of the Fe–Fe pairs at 4.29 Å, all of the Co–Co pairs at 4.29 Å, half of the Co–Fe pairs at 4.31 Å and none of the Fe–Fe pairs at 6.13 Å)", "energy_meV_per_magnetic_atom": -2.8}, {"order": "Co opposed to Fe (spins opposed in none of the Fe–Fe pairs at 4.29 Å, none of the Co–Co pairs at 4.29 Å, all of the Co–Fe pairs at 4.31 Å and none of the Fe–Fe pairs at 6.13 Å)", "energy_meV_per_magnetic_atom": 0}, {"order": "spins opposed in all of the Fe–Fe pairs at 4.29 Å, all of the Co–Co pairs at 4.29 Å, half of the Co–Fe pairs at 4.31 Å and all of the Fe–Fe pairs at 6.13 Å", "energy_meV_per_magnetic_atom": 34}]}, "ground_state": {"method": "r²SCAN", "program": "dft", "energy_above_hull_meV_per_atom": 44}, "notes_on_the_results": {"notes": ["By their coarse meshes of k-points, the list's energies can be several meV off.", "Spins are opposed in half of the Co–Fe pairs at 4.31 Å and in all of the Co–Co pairs at 4.31 Å. The spins form alternating (110) layers, 3.0 Å apart.", "This is the lowest state found from 15 collinear starts. The list's distances and energies, per Fe or Co atom, are from rougher runs with fewer k-points, on the structure relaxed from parallel spins. With the two compared states relaxed and with the full k-points, this state lies 3.4 meV per Fe or Co atom below the state that parallel spins led to. Some spins of a parallel start turned over by themselves, so there is no relaxed parallel state to compare with. The list leaves out further states, from +43 up."]}}